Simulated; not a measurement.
{"formula": "DyZn12", "space_group": "I4/mmm", "property": "surface energy and work function", "of": {"face": "(1 1 0)", "termination": "half a plane of Zn, with 2 Zn at 0.90 Å and 2 Zn at 1.75 Å beneath it as cut"}, "method": {"name": "r²SCAN on a slab", "program": "our DFT code", "known_error": "In our r²SCAN tests, work functions were 0.2 eV too low on average and up to 0.7 (37 faces of 16 crystals), and five elements' mean surface energies within 21% of measurement; compounds' are untested."}, "notes": ["The surface stress is rough: in our test on one face of a metal, it went from 0.8 to 1.9 N/m with the mesh and the thickness.", "The cut leaves half of one plane on each side, and a face that ends in a whole plane can have very different values.", "The cut breaks 56.9 Zn–Zn (2.55 to 3.13 Å) and 6.3 Dy–Zn (3.35 Å) bonds per nm², for the two new faces together.", "The slab is bare and stoichiometric. A learned potential (PET-OMat) chose its cut and starting positions, from which r²SCAN relaxed it. A reconstruction may have been missed, and no other thickness was tried.", "The remaining notes are on the crystal's structure and ground state.", "Dy is calculated as trivalent, with its 4f electrons held in the core, so their moment and levels are left out. Its PAW file is pslibrary's, regenerated with an added f projector that was set by agreement with VASP."], "structure": {"cell": {"a": 8.745, "c": 5.115}, "sites": [["Dy", "2a", 0, 0, 0], ["Zn", "8f", 0.25, 0.25, 0.25], ["Zn", "8i", 0.3544, 0, 0], ["Zn", "8j", 0.2823, 0.5, 0]], "relaxed_in": "r²SCAN", "starting_structure": "a calculated one from the Materials Project", "slab": {"atoms": 52, "thickness_A": 12.4, "surface_cell": {"a": 5.11, "b": 12.37, "gamma": 90.0}}}, "values": {"surface_energy_J_per_m2": 1.32, "work_function_eV": 4.49, "tensile_surface_stress_averaged_over_directions_N_per_m": 2.0, "outer_atoms_move_out_from_slab_middle_A": {"Zn": -0.04}}, "ground_state": {"method": "r²SCAN", "program": "our DFT code", "energy_above_hull_meV_per_atom": 0, "magnetic_order_without_4f_moments": "none"}, "notes_on_the_results": {"notes": ["Another cut of this face gives 1.34 J/m², as the mean of its two sides.", "Another cut of this face gives 1.36 J/m², as the mean of its two sides.", "Another cut of this face gives 1.29 J/m², as the mean of its two sides."]}, "run_times": {"this_property": ["The learned potential PET-OMat, first guess at the structure, which DFT may not use (13 atoms): 8 s on 4 vCPUs (AMD EPYC).", "The learned potential PET-OMat, screening and relaxations of candidate slabs, 3 runs (at most 112 atoms): from 1.7 min (1 face) to 4.4 min (12 faces) on 16 vCPUs, summing to 7.9 min.", "Our DFT code, r²SCAN relaxation in a fixed cell, 8 runs (cell with vacuum): from 46 s (39 atoms, 36 k-points, 5 steps) to 3.9 min (78 atoms, 20 k-points, 5 steps) on 16 vCPUs, summing to 14 min.", "Our DFT code, r²SCAN single point, 15 runs: from 12 s (13 atoms, 11×11×11 k-mesh) to 4.1 min (39 atoms, 81 k-points, cell with vacuum) on 16 vCPUs, summing to 25 min.", "Together these used 13 vCPU-hours.", "These runs were for 8 cuts of its faces together."]}}